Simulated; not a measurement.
{"formula": "Mn2CrTe6", "space_group": "P-31m", "property": "altermagnetism and spin splitting", "method": {"name": "r²SCAN+rVV10", "program": "dft", "known_error": "Its classing of a given order agreed with a second analysis for all 137 antiferromagnets in our tests, so it is as sure as the calculated order and structure."}, "notes": ["These values belong to the calculated collinear order, which may well not be the real one, and another order would have others.", "The values leave out spin–orbit coupling.", "The remaining notes are on the crystal's structure and ground state.", "r²SCAN+rVV10 can give a metal moments that are too large, or that the real one lacks, and can choose the wrong order."], "caution": "The crystal's structure or ground state is in some doubt; see the notes after the results.", "values": {"is_altermagnet": false, "largest_spin_moment_within_a_sphere_μB": 3.59}, "structure": {"cell": {"a": 6.803, "c": 5.932}, "sites": [["Mn", "2c", "1/3", "2/3", 0], ["Cr", "1a", 0, 0, 0], ["Te", "6k", 0.3347, 0, 0.2484]], "relaxed_in": "r²SCAN+rVV10", "starting_structure": "a calculated one from the Alexandria database"}, "ground_state": {"method": "r²SCAN+rVV10", "program": "dft", "energy_above_hull_meV_per_atom": 0, "magnetic_order": "antiferromagnetic", "kind_of_order_is_decided_in_this_method": false}, "notes_on_the_results": {"notes": ["In the calculated order, spins are parallel out to 3.93 Å, and opposed in all of the Cr–Cr pairs at 5.93 Å and in all of the Mn–Mn pairs at 5.93 Å. The real crystal's pattern can be another.", "It isn't an altermagnet, since a translation takes one spin's atoms to the other's, which makes the two spins' bands the same at every k-point. None of the orders that were searched is one.", "The remaining notes are on the crystal's structure and ground state.", "The magnetic order is undecided, since the lowest states are too close to rank with confidence."]}}